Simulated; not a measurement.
{"formula": "Gd2Te4O11", "space_group": "C2/c", "property": "relaxed structure and formation energy", "method": {"name": "r²SCAN", "program": "our DFT code", "known_error": "On oxides and halides in our tests, it missed measured formation enthalpies by 0.07 eV per atom and volumes by 1% on average. Its competing phases and elements may have used any of our builds. Put on one zero, their energies agreed within 0.13 meV per atom in nine of ten, but about one magnetic run in fifty ended in another state."}, "notes": ["A learned potential took the relaxation's first steps, and DFT finished it. No distortion of lower symmetry was looked for, except any that an order of spins or orbitals brings, so the crystal may be unstable against one.", "The values with spin–orbit coupling rest on a further run, with no atom moved and the spins started along c. All the others leave it out. In our tests on six compounds, our DFT code and VASP differed by 0.01 eV per atom on average in the coupling's effect on the formation energy.", "The hull is built from a list of measured and predicted phases of these elements, in the same method. Most of those were relaxed by a learned potential and then loosely by DFT, which in a few left the potential's cell as it was.", "A label such as Te1 counts that element's sites, in the structure's order.", "Our list of phases has no other structure of this formula, so none was compared.", "The gap in r²SCAN is typically 20 to 30% too narrow, by our tests.", "r²SCAN can choose the wrong magnetic order, or give one to a crystal that really has none."], "structure": {"cell": {"a": 12.508, "b": 5.176, "c": 16.238, "beta": 105.54}, "sites": [["Gd", "8f", 0.1184, 0.2477, 0.0369], ["Te", "8f", 0.1202, 0.2223, 0.6993], ["Te", "8f", 0.1298, 0.2196, 0.3738], ["O", "4e", 0, 0.6515, 0.25], ["O", "8f", 0.0244, 0.0854, 0.5976], ["O", "8f", 0.0716, 0.3866, 0.4546], ["O", "8f", 0.1462, 0.4462, 0.1683], ["O", "8f", 0.2076, 0.0428, 0.9453], ["O", "8f", 0.2472, 0.0658, 0.6267]], "relaxed_in": "r²SCAN", "before_relaxation": {"source": "a measured one from the Crystallography Open Database", "space_group": "C2/c", "cell": {"a": 12.492, "b": 5.151, "c": 16.133, "beta": 106.1}, "sites": [["Gd", "8f", 0.119, 0.2464, 0.0372], ["Te", "8f", 0.121, 0.2261, 0.7012], ["Te", "8f", 0.1286, 0.2224, 0.3727], ["O", "4e", 0, 0.6477, 0.25], ["O", "8f", 0.0257, 0.0909, 0.5981], ["O", "8f", 0.0704, 0.3866, 0.4543], ["O", "8f", 0.1486, 0.4433, 0.1704], ["O", "8f", 0.2076, 0.0402, 0.9448], ["O", "8f", 0.2499, 0.0622, 0.6294]]}}, "values": {"formation_energy_eV_per_atom": -1.962, "energy_above_hull_meV_per_atom": 0, "cohesive_energy_eV_per_atom": 4.81, "band_gap_eV": 3.81, "gap_is_direct": false, "least_direct_gap_eV": 3.95, "density_g_per_cm3": 6.56, "volume_Å3_per_atom": 14.89, "magnetic_order": "antiferromagnetic", "kind_of_order_is_decided_in_this_method": true, "net_moment_μB_per_formula_unit": 0.0, "formation_energy_with_spin_orbit_eV_per_atom": -1.949, "band_gap_with_spin_orbit_eV": 3.78, "dimensions_of_bonding": 3, "is_polar": false, "nearest_neighbours_Å": {"Te–O": 1.84, "Gd–O": 2.3}, "neighbours": {"Gd": "8 O at 2.30 to 2.56 Å", "Te1": "4 O (3 at 1.84 to 2.01 and 1 at 2.36 Å)", "Te2": "3 O (1 at 1.87, 1 at 1.88 and 1 at 1.90 Å) [TeO₃ trigonal pyramid]", "O1": "2 Te at 2.01 Å (142° apart)", "O2, O3 and O5": "1 Te at 1.87 to 1.90 Å and 2 Gd at 2.30 to 2.56 Å", "O4": "1 Te at 1.84 Å and 1 Gd at 2.31 Å", "O6": "2 Te at 1.90 and 2.36 Å and 1 Gd at 2.47 Å"}, "shortest_distances_of_other_pairs_Å": {"Gd–Gd": 3.79}, "lowest_mixture_of_other_formulas": [{"formula": "Gd2Te5O13", "space_group": "P-1", "share_of_atoms": 0.84, "formation_energy_eV_per_atom": -1.826, "structure_is_by_analogy": true}, {"formula": "Gd2TeO6", "space_group": "P2_12_12_1", "share_of_atoms": 0.151, "formation_energy_eV_per_atom": -2.719, "structure_is_from": "the Materials Project"}, {"formula": "Te", "share_of_atoms": 0.008}], "energy_above_that_mixture_meV_per_atom": -16}, "measured": ["Measured at an unlisted temperature: a = 12.492 Å, b = 5.151 Å, c = 16.133 Å and β = 106.10° (Zeitschrift für Naturforschung B 59, 881, 2004; COD 7222545). The relaxed volume is 1.6% larger. In the measured cell, the relaxed fractional coordinates put every atom within 0.06 Å of its measured place.", "Measured: volume 14.67 Å³/atom (diffraction)."], "notes_on_the_results": {"notes": ["Through its 8 O, Gd shares edges with 3 Gd and 1 Te, and corners with 7 Te. Through its 4 O, Te1 shares an edge with 1 Gd, and corners with 2 Gd and 2 Te (Te–O–Te 117 to 142°). Through its 3 O, Te2 shares corners with 5 Gd and 1 Te (Te–O–Te 117°).", "The formation energy is relative to ferromagnetic hcp Gd, trigonal Te and O₂ molecules.", "The relaxed crystal is itself among the listed phases, one from the Materials Project, and the Materials Project or the COD lists a sample in its space group.", "The band gap is indirect, from Γ to a point near k = (0, 0.57, 0). The least direct gap lies at a point near k = (1, 0.39, 0). Here k is in the reciprocal axes of the conventional cell."]}, "run_times": {"relaxation_and_ground_state": ["The learned potential PET-OMat, first guess at the structure, which DFT may not use (34 atoms): 11 s on 4 vCPUs (AMD EPYC).", "Our DFT code, r²SCAN single point, 18 runs (spin-polarised): from 12 s (34 atoms, 25 k-points, light settings) to 1.7 min (34 atoms, 98 k-points) on 16 vCPUs, summing to 7.9 min.", "Our DFT code, r²SCAN relaxation (34 atoms, 25 k-points, spin-polarised, 8 steps): 33 s on 16 vCPUs (AMD EPYC).", "Our DFT code, r²SCAN single point with band energies, 3 runs (34 atoms, spin-polarised): from 17 s (15 k-points, bands at 13 k-points) to 1.7 min (98 k-points, bands at 48 k-points) on 16 vCPUs (AMD EPYC), summing to 3.5 min.", "Our DFT code, r²SCAN+SOC single point with band energies (34 atoms, 15 k-points, bands at 13 k-points): 75 s on 16 vCPUs (AMD EPYC).", "Together these used 3.5 vCPU-hours."]}}